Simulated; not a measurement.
{"series": "A molecule breaks one of a surface atom's bonds (the proton's relay: none; the surface: β-Si₃N₄(0001) with 6.0 NH₂ and 6.0 NH per nm²; the site: 1; the bond: to *N (a back bond); the atom's end groups: F₂; the atom's bonds to the solid: 2; the earlier steps: 1 × HF; the reacting element: Hf)", "what_changes": "the etchant", "about": "These values are gathered from the members' own records, and the series may have further members that aren't given here. A pair of members is compared in the methods that have both. The methods disagree on it if two put it in opposite orders, each by more than any stated margin, and it's otherwise too close to tell if one is within that margin. Signs are counted likewise. A percentage is null where the mean size is within the margin. Agreement between methods doesn't show that they're right.", "quantities": [{"quantity": "the adsorption energy, in eV", "methods_and_checks": ["Plane-wave PAW DFT on slabs in VASP 6.6.1, with no zero-point terms. A learned potential proposed the structures, r²SCAN+rVV10 converged them, and any other method is a single point on those. Where 17 saddles from the same search were set against experiments, mostly for small molecules on silicon and metals, r²SCAN+rVV10's energy from the gas was off by 0.38 eV on average (70% of their mean size), and too low in 16. Against seven measured activation energies of eliminations from silanes, halodisilanes and germanes in the gas, r²SCAN+rVV10 with zero-point terms was off by 0.18 eV on average (8%), and missed our mark on the changes between like reactions (0.28 eV off, or about 100% of their mean size). On those molecules ωB97M-V (7%) and CCSD(T) (5%) met our marks. The highest step of one atom's removal didn't predict the measured activation energies of eight whole etches of Si and SiO₂, and missed our mark. Three of those, all by halogens or their atoms, had a stage for which no path to a stable product was found, and the other five were off by 0.8 eV on average (about 80%). These checks, and any counts of repeated searches, are from calculations in our DFT code, another code. The quickest 26 of 28 steps that were searched afresh in both codes had the same sort of outcome, though in one a search found only a part of the path. Their r²SCAN+rVV10 barriers and other energies differed by a mean 0.018 eV (under 2%), and by at most 0.05 eV but for two reaction energies (0.13 and 0.28 eV), whose searches probably found different products. The other 2 weren't compared. RPBE has no dispersion term, so can put a state that dispersion binds, as it does a large adsorbed molecule, far too high. The methods' agreement is therefore also counted without it."], "members": [{"member": "HCl", "note": "Its own record lists a doubt. Its path starts with one bond already parted, for which no saddle was located. In its adsorbed complex a proton is shared or has passed to a base.", "r²SCAN+rVV10": -1.2, "HSE06-D3(BJ)": -1.2, "rev-vdW-DF2": -1.1, "RPBE": -0.52}, {"member": "HF", "note": "Its own record lists a doubt.", "r²SCAN+rVV10": -0.86, "HSE06-D3(BJ)": -0.73, "rev-vdW-DF2": -0.79, "RPBE": -0.41}, {"member": "H₂O", "note": "Its own record lists a doubt.", "r²SCAN+rVV10": -0.68, "HSE06-D3(BJ)": -0.6, "rev-vdW-DF2": -0.58, "RPBE": -0.21}], "agreement": {"margin": 0.03, "all methods but RPBE": {"on_each_member's_sign": {"agree": 3, "disagree": 0}, "on_each_pair's_order": {"agree": 3, "disagree": 0}}, "all methods": {"on_each_member's_sign": {"agree": 3, "disagree": 0}, "on_each_pair's_order": {"agree": 3, "disagree": 0}}, "HSE06-D3(BJ) against r²SCAN+rVV10": {"on_each_member's_sign": {"agree": 3, "disagree": 0}, "on_each_pair's_order": {"agree": 3, "disagree": 0}, "mean_difference": 0.07, "mean_absolute_difference_as_percent_of_the_mean_size": 7.7, "mean_absolute_difference_in_changes_between_members_as_percent_of_their_mean_size": 25.0}, "rev-vdW-DF2 against r²SCAN+rVV10": {"on_each_member's_sign": {"agree": 3, "disagree": 0}, "on_each_pair's_order": {"agree": 3, "disagree": 0}, "mean_difference": 0.09, "mean_absolute_difference_as_percent_of_the_mean_size": 9.9, "mean_absolute_difference_in_changes_between_members_as_percent_of_their_mean_size": 5.8}, "RPBE against r²SCAN+rVV10": {"on_each_member's_sign": {"agree": 3, "disagree": 0}, "on_each_pair's_order": {"agree": 3, "disagree": 0}, "mean_difference": 0.533, "mean_absolute_difference_as_percent_of_the_mean_size": 58.4, "mean_absolute_difference_in_changes_between_members_as_percent_of_their_mean_size": 44.2}}}, {"quantity": "the reaction energy, in eV", "methods_and_checks": ["Plane-wave PAW DFT on slabs in VASP 6.6.1, with no zero-point terms. A learned potential proposed the structures, r²SCAN+rVV10 converged them, and any other method is a single point on those. Where 17 saddles from the same search were set against experiments, mostly for small molecules on silicon and metals, r²SCAN+rVV10's energy from the gas was off by 0.38 eV on average (70% of their mean size), and too low in 16. Against seven measured activation energies of eliminations from silanes, halodisilanes and germanes in the gas, r²SCAN+rVV10 with zero-point terms was off by 0.18 eV on average (8%), and missed our mark on the changes between like reactions (0.28 eV off, or about 100% of their mean size). On those molecules ωB97M-V (7%) and CCSD(T) (5%) met our marks. The highest step of one atom's removal didn't predict the measured activation energies of eight whole etches of Si and SiO₂, and missed our mark. Three of those, all by halogens or their atoms, had a stage for which no path to a stable product was found, and the other five were off by 0.8 eV on average (about 80%). These checks, and any counts of repeated searches, are from calculations in our DFT code, another code. The quickest 26 of 28 steps that were searched afresh in both codes had the same sort of outcome, though in one a search found only a part of the path. Their r²SCAN+rVV10 barriers and other energies differed by a mean 0.018 eV (under 2%), and by at most 0.05 eV but for two reaction energies (0.13 and 0.28 eV), whose searches probably found different products. The other 2 weren't compared. RPBE has no dispersion term, so can put a state that dispersion binds, as it does a large adsorbed molecule, far too high. The methods' agreement is therefore also counted without it."], "members": [{"member": "HCl", "note": "Its own record lists a doubt. In its adsorbed complex a proton is shared or has passed to a base. It's to the lowest product found, which is at another bond or site than the path. The lowest product also has Hf85–N148 formed, and Hf85–N103 parted, which its energy includes.", "r²SCAN+rVV10": -1.27, "HSE06-D3(BJ)": -1.27, "rev-vdW-DF2": -1.16, "RPBE": -0.95}, {"member": "HF", "note": "Its path reached no stable product."}, {"member": "H₂O", "note": "Its own record lists a doubt.", "r²SCAN+rVV10": -1.01, "HSE06-D3(BJ)": -0.89, "rev-vdW-DF2": -0.92, "RPBE": -0.65}], "agreement": {"margin": 0.03, "all methods but RPBE": {"on_each_member's_sign": {"agree": 2, "disagree": 0}, "on_each_pair's_order": {"agree": 1, "disagree": 0}}, "all methods": {"on_each_member's_sign": {"agree": 2, "disagree": 0}, "on_each_pair's_order": {"agree": 1, "disagree": 0}}, "HSE06-D3(BJ) against r²SCAN+rVV10": {"on_each_member's_sign": {"agree": 2, "disagree": 0}, "on_each_pair's_order": {"agree": 1, "disagree": 0}, "mean_difference": 0.06, "mean_absolute_difference_as_percent_of_the_mean_size": 5.3, "mean_absolute_difference_in_changes_between_members_as_percent_of_their_mean_size": 46.2}, "rev-vdW-DF2 against r²SCAN+rVV10": {"on_each_member's_sign": {"agree": 2, "disagree": 0}, "on_each_pair's_order": {"agree": 1, "disagree": 0}, "mean_difference": 0.1, "mean_absolute_difference_as_percent_of_the_mean_size": 8.8, "mean_absolute_difference_in_changes_between_members_as_percent_of_their_mean_size": 7.7}, "RPBE against r²SCAN+rVV10": {"on_each_member's_sign": {"agree": 2, "disagree": 0}, "on_each_pair's_order": {"agree": 1, "disagree": 0}, "mean_difference": 0.34, "mean_absolute_difference_as_percent_of_the_mean_size": 29.8, "mean_absolute_difference_in_changes_between_members_as_percent_of_their_mean_size": 15.4}}}]}